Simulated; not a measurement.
{"formula": "NpTe3", "space_group": "Cmcm", "property": "a calculation that gave no result", "of": {"calculation": "the peeling of one layer"}, "method": {"name": "the peeling of one layer, for the crystal as relaxed in r²SCAN+rVV10", "program": "The DFT code for the ground state"}, "notes": ["The remaining notes are on the crystal's structure and ground state.", "A partly filled 5f shell has several states in r²SCAN, and a calculation can end in one that is up to 0.1 eV per atom above the lowest, with another gap and another ranking of the magnetic orders. In our tests, r²SCAN's volumes for metals with moments on uranium, plutonium or americium ran from 6% too small to 15% too large.", "The ground state's moments on neptunium are the spins alone, without the orbital moments that spin–orbit coupling brings. The real moments on neptunium, and their order, may be quite different, and in many such metals they vanish.", "DFT can miss strong correlation in the 5f bands of neptunium, so the real states at the Fermi level may be quite different.", "r²SCAN+rVV10 can give a metal moments that are too large, or that the real one lacks, and can choose the wrong order."], "caution": "The crystal's structure or ground state is in some doubt; see the notes after the results.", "structure": {"cell": {"a": 4.352, "b": 25.942, "c": 4.372}, "sites": [["Np", "4c", 0, 0.1695, 0.25], ["Te", "4c", 0, 0.2956, 0.25], ["Te", "4c", 0, 0.5718, 0.25], ["Te", "4c", 0, 0.9271, 0.25]], "relaxed_in": "r²SCAN+rVV10", "starting_structure": "a calculated one from the Materials Project"}, "ground_state": {"method": "r²SCAN+rVV10", "program": "dft", "energy_above_hull_meV_per_atom": 0, "magnetic_order": "antiferromagnetic", "kind_of_order_is_decided_in_this_method": false}, "notes_on_the_results": {"notes": ["One of the crystal's layers was to be taken out into vacuum, but on the k-points that this needs, the crystal's electrons seem to have settled in another state than in its relaxation.", "The remaining notes are on the crystal's structure and ground state.", "Spin–orbit coupling takes the ground state's density of states at the Fermi level from 0.28 to 0.36 per eV per atom.", "Its orders lie further apart than couplings of spins could put them, mostly by their fillings of the 5f orbitals, so the order is in doubt."]}, "run_times": {"this_calculation": ["r²SCAN+rVV10 single point, with its SCF unconverged (16 atoms, 405 k-points, spin-polarised): 17 min on 16 vCPUs (AMD EPYC).", "r²SCAN+rVV10 single point (16 atoms, 405 k-points, spin-polarised): 22 min on 32 vCPUs (AMD EPYC).", "Together these used 16 vCPU-hours."]}}